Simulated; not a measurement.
{"formula": "CuFeTeO6", "space_group": "P4_2nm", "property": "effective masses", "method": {"name": "r²SCAN+U without spin–orbit coupling or phonons, as the bare bands' conductivity masses, averaged over each edge's carriers at 300 K", "program": "The DFT code and BoltzTraP2 26.3.1", "known_error": "We have no test on magnets, whose masses depend strongly on the functional and the U."}, "notes": ["A carrier's mass is the harmonic mean over directions.", "The distance to the next band is the least at one k-point, among the states within 0.1 eV of the edge.", "A density-of-states mass is that of one band with both spins which would hold as many carriers.", "The moments are held in their order, which a real crystal may have lost at 300 K. Another order, even of nearly the same energy, can halve or double a heavy mass.", "These masses can depend strongly on the U, and with the same U two codes differed by a quarter in one of our tests. Real carriers in such a crystal may hop as small polarons, which are left out.", "The remaining notes are on the crystal's structure and ground state.", "r²SCAN binds monovalent Cu in oxides too weakly against divalent Cu and the metal, by about 0.1 eV for each Cu atom in our test against measurement. So it makes Cu₂O unstable against CuO and Cu, though the real one is stable.", "r²SCAN+U can choose the wrong magnetic order, or give one to a crystal that really has none."], "caution": "Some of these results are doubtful; see the notes after them.", "values": {"electron_mass_mₑ": 0.69, "electron_masses_by_direction_mₑ": {"in the ab plane": 0.49, "along c": 4.8}, "electron_density_of_states_mass_mₑ": 0.81, "effective_density_of_conduction_states_at_300_K_per_cm3": 1.8e+19, "conduction_bottom_at": "Γ", "distance_to_the_next_conduction_band_of_its_spin_eV": 0.0, "distance_to_the_conduction_bottom_of_the_other_spin_eV": 1.64, "hole_mass_mₑ": 2.2, "hole_masses_by_direction_mₑ": {"in the ab plane": 1.9, "along c": 3.2}, "hole_density_of_states_mass_mₑ": 2.3, "effective_density_of_valence_states_at_300_K_per_cm3": 8.8e+19, "valence_top_at": "Γ", "distance_to_the_next_valence_band_of_its_spin_eV": 0.0, "distance_to_the_valence_top_of_the_other_spin_eV": 0.03}, "structure": {"cell": {"a": 4.572, "c": 9.062}, "sites": [["Cu", "2a", 0, 0, 0], ["Fe", "2a", 0, 0, 0.3312], ["Te", "2a", 0, 0, 0.666], ["O", "4c", 0.1938, 0.1938, 0.5034], ["O", "4c", 0.1919, 0.1919, 0.8294], ["O", "4c", 0.2005, 0.2005, 0.1662]], "relaxed_in": "r²SCAN+U (U = 2.5 eV on Fe)", "starting_structure": "a calculated one from the Alexandria database"}, "ground_state": {"method": "r²SCAN+U", "program": "dft", "energy_above_hull_meV_per_atom": 2, "magnetic_order": "ferrimagnetic"}, "notes_on_the_results": {"notes": ["The gap of these bands, 0.53 eV, is well under HSE06's, 1.63, but HSE06 can overstate the gaps of such compounds, so either may be the nearer.", "The real crystal may be a metal, without these band edges.", "The remaining notes are on the crystal's structure and ground state.", "The crystal has moments on Cu, which has no U, and in our tests on such compounds the gap in r²SCAN+U was typically a third of HSE06's."]}, "run_times": {"this_property": ["r²SCAN+U single point with band energies, 6 runs (18 atoms, 192 k-points, spin-polarised): from 28 s (bands at 40 k-points) to 69 s (bands at 244 k-points) on 16 vCPUs (AMD EPYC), summing to 5.1 min.", "BoltzTraP2, band interpolation and Boltzmann transport (18 atoms, 10 bands, 663 irreducible k-points): 23 s on 4 vCPUs (AMD EPYC).", "Together these used 83 vCPU-minutes."]}}